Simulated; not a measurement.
{"formula": "MnGa2TeS3", "space_group": "P1", "property": "Bader charges", "method": {"name": "r²SCAN, with Bader's analysis of the density", "program": "our DFT code", "known_error": "In our tests on over 100 crystals, our DFT code's and VASP's mean charges of an element differed by 0.01 e in the median, and by about 0.3 e at most, in perchlorates, where our DFT code's match a calculation with all the electrons."}, "notes": ["A Bader charge is not an oxidation state: in a salt it's usually smaller, and in an alloy it also counts how the atoms share the space.", "Our own script averages the atoms' charges, and gives any maximum of the density on a bond between two like atoms of a non-metal or metalloid to those atoms.", "The values leave out spin–orbit coupling.", "The remaining notes are on the crystal's structure and ground state.", "r²SCAN can choose the wrong magnetic order, or give one to a crystal that really has none."], "caution": "The crystal's structure or ground state is in some doubt; see the notes after the results.", "values": {"mean_charges_e": {"Mn": 1.18, "Ga": 1.16, "Te": -0.54, "S": -0.98}, "mean_basin_volumes_Å3": {"Mn": 15.0, "Ga": 13.9, "Te": 38.9, "S": 29.6}}, "structure": {"cell": {"a": 5.557, "b": 5.757, "c": 6.502, "alpha": 113.34, "beta": 113.66, "gamma": 91.7}, "sites": [["Mn", "1a", 0, 0, 0], ["Ga", "1a", 0.2016, 0.734, 0.4651], ["Ga", "1a", 0.4599, 0.5117, 0.9772], ["Te", "1a", 0.5934, 0.1371, 0.6883], ["S", "1a", 0.1025, 0.6267, 0.7305], ["S", "1a", 0.3428, 0.4016, 0.2333], ["S", "1a", 0.8368, 0.8504, 0.23]], "relaxed_in": "r²SCAN", "starting_structure": "a calculated one from the Open Quantum Materials Database"}, "ground_state": {"method": "r²SCAN", "program": "our DFT code", "energy_above_hull_meV_per_atom": 34, "magnetic_order": "antiferromagnetic"}, "notes_on_the_results": {"notes": ["The remaining notes are on the crystal's structure and ground state.", "Without a U, the gap in r²SCAN of a compound with moments on an open d shell can be several times too narrow."]}, "run_times": {"this_property": ["Our DFT code, r²SCAN single point with Bader charges (14 atoms, 147 k-points, spin-polarised): 47 s on 16 vCPUs (AMD EPYC)."]}}